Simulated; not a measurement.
{"formula": "Y3AlC3", "space_group": "Pmma", "property": "electron–phonon coupling and superconductivity", "method": {"name": "Harmonic phonons and their coupling to the electrons by linear response in r²SCAN, without spin–orbit coupling, and then the isotropic Eliashberg equations, with an assumed μ* of 0.13, the conventional value (arXiv:cond-mat/9604124), which we take at the phonons' root mean square energy", "program": "dft", "known_error": "In our tests on 39 superconductors it gave 0.3 to 5.5 times the measured transition temperature, and typically 1.3 times, on 20 its λ was typically 1.5 times the value inferred from experiment, and a few metals that hardly superconduct, or don't, got transitions of up to 12 K."}, "notes": ["The mesh of phonons stands for a supercell 14 Å wide. The electrons' smearing of 0.4 eV, with which the phonons were calculated, can hide a weak charge-density wave. For the sums over the Fermi surface, the phonons and their coupling were interpolated onto a much denser mesh.", "A transition temperature of zero means that none was found down to 0.1 K.", "Our own script gets the gap at 0 K, which is Δ and not 2Δ, from the isotropic transition by Mitrović's fit, the coherence length from that gap, and the penetration depth from λ and the plasma energy, as means over directions for a crystal without defects."], "caution": "Some of these results are doubtful; see the notes after them.", "structure": {"cell": {"a": 7.03, "b": 3.566, "c": 9.96}, "sites": [["Y", "2e", 0.25, 0, 0.0426], ["Y", "4j", 0.0089, 0.5, 0.3013], ["Al", "2e", 0.25, 0, 0.4934], ["C", "2e", 0.25, 0, 0.2915], ["C", "4j", 0.0087, 0.5, 0.9343]], "relaxed_in": "r²SCAN+rVV10", "starting_structure": "a calculated one from the Materials Project"}, "values": {"electron_phonon_coupling_lambda": 0.34, "lambda_by_the_element_that_moves": {"Y": 0.16, "Al": 0.05, "C": 0.14}, "three_lowest_branches_share_of_lambda_percent": 14, "most_strongly_coupled_share_of_the_zone_that_gives_half_of_lambda_percent": 45, "superconducting_temperature_K": 0.12, "superconducting_temperature_at_other_mu_star_K": {"0.10": 0.41, "0.16": 0}, "superconducting_temperature_anisotropic_K": 0.18, "superconducting_temperature_by_mcmillans_formula_K": 0.15, "superconducting_temperature_by_allen_and_dynes_formula_K": 0.15, "superconducting_gap_meV": 0.019, "london_penetration_depth_nm": 70, "coherence_length_nm": 4100, "sommerfeld_coefficient_with_phonon_enhancement_mJ_per_K2_per_mol_of_formula_units": 6.6, "states_of_both_spins_at_fermi_level_per_eV_per_atom": 0.3, "plasma_energy_eV": 3.3, "root_mean_square_fermi_speed_1e6_m_per_s": 0.5, "coupling_weighted_logarithmic_mean_phonon_energy_meV": 27, "coupling_weighted_root_mean_square_phonon_energy_meV": 43, "lambda_times_mean_square_phonon_energy_meV2": 630, "phonon_energy_below_which_half_of_lambda_lies_meV": 26, "highest_phonon_energy_meV": 190}, "ground_state": {"method": "r²SCAN+rVV10", "program": "dft", "energy_above_hull_meV_per_atom": 0, "magnetic_order": "none"}, "notes_on_the_results": {"notes": ["The values aren't for the structure given, but for the one to which it relaxes again in r²SCAN without dispersion forces, where its volume is 0.9% larger.", "The anisotropic transition temperature is from equations that let the gap vary over the Fermi surface, and follow the density of states away from the Fermi level. At a quarter of that temperature, the middle 90% of the states at the Fermi level have gaps of 0.014 to 0.034 meV, a spread of 80% of their mean. With a transition under 1 K, that spread is unsure, and isn't among the values.", "With an eighth of the points on the mesh for the Fermi surface, λ comes out within 1%, and the transition within 0.1 K. The full mesh's density of states is within 3% of the converged one. There were 2 runs, in which the phonons' mesh, the k-points and the Fermi surface's mesh stood for supercells of the following widths. At 12, 37 and 98 Å, the softest phonons depended much on their interpolation, and λ was 0.35. The run at 14, 28 and 113 Å gave this result. At q = (0, 0, 0.5), q = (0, 0.5, 0.5), q = (0.5, 0, 0) and q = (0.5, 0.5, 0) in the reciprocal axes of the cell that is given, where a distortion would double the primitive cell, the phonons are merely interpolated, so an instability there could be missed."]}, "run_times": {"this_property": ["r²SCAN single point (14 atoms, 40 k-points): 7 s on 4 vCPUs (AMD EPYC).", "r²SCAN single point (14 atoms, 352 k-points): 11 s on 16 vCPUs (AMD EPYC).", "r²SCAN relaxation (14 atoms, 162 k-points, 5 steps): 12 s on 16 vCPUs (AMD EPYC).", "r²SCAN DFPT electron–phonon coupling with its ground state, Boltzmann resistivity and Eliashberg equations, 2 runs (14 atoms): 48 min (162 k-points, 6-point q-mesh, 3,072-point fine k- and q-mesh) and 55 min (64 k-points, 8-point q-mesh, 4,096-point fine k- and q-mesh) on 60 vCPUs (Intel Xeon).", "Together these used 103 vCPU-hours."]}}